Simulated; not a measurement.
{"series": "A molecule breaks one of a surface atom's bonds (the proton's relay: none; the surface: Si(100)-(2×1), with one F on each dimer atom; the site: 1; the bond: to *SiF (a dimer bond); the atom's end groups: F; the atom's bonds to the solid: 3; the atom's replaced neighbours: 2 Ge)", "what_changes": "the etchant", "about": "These values are gathered from the members' own records, and the series may have further members that aren't given here. A pair of members is compared in the methods that have both. The methods disagree on it if two put it in opposite orders, each by more than any stated margin, and it's otherwise too close to tell if one is within that margin. Signs are counted likewise. A percentage is null where the mean size is within the margin. Agreement between methods doesn't show that they're right.", "quantities": [{"quantity": "the reaction energy, in eV", "methods_and_checks": ["Plane-wave PAW DFT on slabs in the DFT code, with no zero-point terms. A learned potential proposed the structures, r²SCAN+rVV10 converged them, and any other method is a single point on those. Where 17 saddles from the same search were set against experiments, mostly for small molecules on silicon and metals, r²SCAN+rVV10's energy from the gas was off by 0.38 eV on average (70% of their mean size), and too low in 16. Against seven measured activation energies of eliminations from silanes, halodisilanes and germanes in the gas, r²SCAN+rVV10 with zero-point terms was off by 0.18 eV on average (8%), and missed our mark on the changes between like reactions (0.28 eV off, or about 100% of their mean size). On those molecules ωB97M-V (7%) and CCSD(T) (5%) met our marks. The highest step of one atom's removal didn't predict the measured activation energies of eight whole etches of Si and SiO₂, and missed our mark. Three of those, all by halogens or their atoms, had a stage for which no path to a stable product was found, and the other five were off by 0.8 eV on average (about 80%). RPBE has no dispersion term, so can put a state that dispersion binds, as it does a large adsorbed molecule, far too high. The methods' agreement is therefore also counted without it."], "members": [{"member": "F₂", "note": "Its own record lists a doubt. A search for the etchant's first reaction there has a record of its own.", "r²SCAN+rVV10": -8.57, "HSE06-D3(BJ)": -8.26, "rev-vdW-DF2": -8.02, "RPBE": -7.26, "ωB97M-V": -8.67}, {"member": "HF", "r²SCAN+rVV10": -1.7, "HSE06-D3(BJ)": -1.42, "rev-vdW-DF2": -1.47, "RPBE": -0.91, "ωB97M-V": -1.74}], "agreement": {"margin": 0.03, "all methods but RPBE": {"on_each_member's_sign": {"agree": 2, "disagree": 0}, "on_each_pair's_order": {"agree": 1, "disagree": 0}}, "all methods": {"on_each_member's_sign": {"agree": 2, "disagree": 0}, "on_each_pair's_order": {"agree": 1, "disagree": 0}}, "HSE06-D3(BJ) against r²SCAN+rVV10": {"on_each_member's_sign": {"agree": 2, "disagree": 0}, "on_each_pair's_order": {"agree": 1, "disagree": 0}, "mean_difference": 0.295, "mean_absolute_difference_as_percent_of_the_mean_size": 5.7, "mean_absolute_difference_in_changes_between_members_as_percent_of_their_mean_size": 0.4}, "rev-vdW-DF2 against r²SCAN+rVV10": {"on_each_member's_sign": {"agree": 2, "disagree": 0}, "on_each_pair's_order": {"agree": 1, "disagree": 0}, "mean_difference": 0.39, "mean_absolute_difference_as_percent_of_the_mean_size": 7.6, "mean_absolute_difference_in_changes_between_members_as_percent_of_their_mean_size": 4.7}, "ωB97M-V against r²SCAN+rVV10": {"on_each_member's_sign": {"agree": 2, "disagree": 0}, "on_each_pair's_order": {"agree": 1, "disagree": 0}, "mean_difference": -0.07, "mean_absolute_difference_as_percent_of_the_mean_size": 1.4, "mean_absolute_difference_in_changes_between_members_as_percent_of_their_mean_size": 0.9}, "RPBE against r²SCAN+rVV10": {"on_each_member's_sign": {"agree": 2, "disagree": 0}, "on_each_pair's_order": {"agree": 1, "disagree": 0}, "mean_difference": 1.05, "mean_absolute_difference_as_percent_of_the_mean_size": 20.4, "mean_absolute_difference_in_changes_between_members_as_percent_of_their_mean_size": 7.6}}}]}